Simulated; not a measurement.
{"material": "amorphous SiO₂/largely crystalline HfO₂ with an oxide layer of 50% Ba and 50% Y, at 3.6×10¹⁴ cations/cm²", "family": "thinner and thicker dipole layers between amorphous silica and largely crystalline hafnia", "design": {"dopant": "Y", "codopant": "Ba", "share": 50, "cations": 4}, "added_cations_1e14_per_cm2": {"Ba": 1.81, "Y": 1.81}, "method": "Learned potentials made this structure. NEP89 quenched the two films, and PET-MAD relaxed them, and then, with every mass set to 25 u, melted the middle of the stack at 5000 K, held it at 3200 K for 4.5 ps, cooled it to 1400 K in 9 ps and then to 100 K, and relaxed it. r²SCAN at 500 eV (PAW, Γ point, dipole correction) then relaxed it for up to 12 steps, towards 0.12 eV/Å. Atoms tagged 0 stayed where the potentials put them, and those tagged 2 moved as one body. The undoped stacks' and crystalline oxides' values were calculated beforehand in the DFT code, with the same PAW files. A threshold shift is the vacuum step of a blank, which is the same stack with a layer of HfO₂, less this stack's. The blank's layer has as many cations as this one. What HSE06 adds to the blank is taken from a blank with eight. No cell was tested for whether bonds still join the silica to the hafnia.", "check_against_measurements": "At this dose the method failed its check. With La, Al and Y, mean shifts from the blank were 0.165 V off, where predicting no shift gives 0.166, though the three came out in the measured order. From the stack with no layer, which wasn't the check's zero, they were 0.05 V off. The measured values were interpolated or scaled from other doses, and the other elements and quantities are unchecked at this one. No measured shift was compared for Ba. Measured with Y alone, in other stacks: −0.14 V for 0.1 nm of its oxide, and −0.22 V for 0.7 nm (Zheng et al., IEEE Transactions on Electron Devices, 2022).", "limits": "There is no silicon channel, gate metal or fixed charge, and the layer was put at the interface by hand. The potentials have no explicit long-range electrostatics. PET-MAD's energies favour large dipoles more than r²SCAN's do, so it probably exaggerates differences between layers. The slab's free faces can set its gap. The melt's height is fixed by an assumed volume for each oxide, which the added thickness mostly repeats.", "note": "This is one small glass. Its step scatters from glass to glass by 0.6 to 1.2 V, depending on the layer, so only the mean of many is a prediction. A state's shares are as the DFT code divides it among the atoms, and another division would give other shares.", "zero_of_the_shifts": "The blank only adds HfO₂ to HfO₂, which should shift nothing, yet its vacuum step lies 0.21 ± 0.05 V from that of the stack with no layer, for an unknown cause. So the zero of these shifts is unsure by about that much, and those from the blank were mostly more negative than the measured ones.", "threshold_shift_of_all_cells_V": {"mean": -0.535, "standard_error": 0.074, "cells": 128, "mean_from_the_stack_with_no_layer": -0.322}, "r2SCAN": {"vacuum_step_hafnia_less_silica_eV": 0.597, "slab_gap_eV": 2.338, "highest_filled_state_shares": {"Si": 0.0, "O": 0.94, "Hf": 0.04, "Y": 0.02, "Ba": 0.0}, "lowest_empty_state_shares": {"Si": 0.51, "O": 0.48, "Hf": 0.0, "Y": 0.0, "Ba": 0.01}, "threshold_shift_V": -2.128, "largest_force_left_eV_per_angstrom": 0.113, "dopants": {"Ba": {"effective_coordination_number": 5.86, "oxygen_bond_angstrom": 2.778, "share_of_its_oxygens_on_Si": 0.69, "share_of_its_oxygens_on_Hf": 0.38}, "Y": {"effective_coordination_number": 4.98, "oxygen_bond_angstrom": 2.259, "share_of_its_oxygens_on_Si": 0.64, "share_of_its_oxygens_on_Hf": 0.64}}, "Si_O_Si_bridges": 43, "oxygens_on_one_Si": 9, "O_O_bonds": 0}, "structure_from_the_learned_potentials": {"cell_angstrom": [10.5, 10.5, 27.0], "elements": "Si O O Si O O O O O O O O O O Si O O O O Si O Si O Si O O O Si O O Si O Si Si O O O O O Si O O Si Si Si Si Si O O O O O O Si Si O O O Si Si Si Si O O O O O O Si Si O O O O Hf O O Hf Hf O O Hf O O O O O Hf Hf O O Hf Hf O O Hf O O O O O Hf O O O Hf Hf Hf O O Hf O O O Hf O O O O O O O O Hf O Hf Hf Hf Hf O O O O O O O O Hf Hf Hf Hf O O O Y O O O O Ba O Ba Y", "tags": "100111110011010010000000101011011001100100010100000110010011110011111001221221222221111112221121211121212221121212221122112211212111221212221111111111111", "positions_angstrom": [[5.102, 4.988, 9.568], [6.033, 1.217, 6.037], [3.886, 8.082, 8.353], [4.428, 3.357, 12.881], [2.24, 10.193, 11.219], [0.796, 8.149, 12.16], [9.807, 0.704, 9.676], [5.465, 6.192, 10.709], [4.447, 2.524, 7.764], [1.002, 2.716, 5.0], [5.912, 3.099, 12.239], [6.293, 1.263, 10.435], [8.086, 0.843, 7.723], [1.62, 8.06, 9.612], [3.244, 1.565, 8.293], [6.092, 9.52, 7.569], [0.685, 1.953, 11.407], [9.304, 9.105, 7.772], [6.905, 5.936, 5.766], [1.547, 9.244, 5.604], [5.449, 5.414, 8.016], [9.769, 4.477, 8.233], [0.288, 3.91, 7.132], [2.596, 6.413, 5.727], [6.387, 9.831, 12.288], [10.462, 9.365, 5.325], [7.783, 9.661, 9.9], [6.982, 0.121, 6.739], [4.382, 2.846, 14.39], [3.597, 4.608, 9.883], [2.14, 1.703, 5.615], [8.42, 2.681, 10.971], [4.504, 6.535, 11.975], [4.805, 9.402, 8.54], [7.857, 9.764, 5.671], [6.312, 3.865, 9.813], [3.156, 7.392, 11.561], [8.753, 5.523, 7.542], [1.642, 5.239, 5.129], [2.202, 1.344, 11.174], [5.622, 3.816, 5.864], [9.032, 7.354, 5.708], [8.516, 5.862, 5.978], [6.485, 10.181, 10.723], [4.952, 2.414, 6.213], [10.457, 8.163, 13.615], [9.152, 8.893, 6.136], [4.192, 6.049, 5.707], [2.104, 0.169, 5.063], [2.278, 7.878, 5.022], [9.487, 4.816, 5.118], [2.713, 1.864, 9.755], [0.251, 9.572, 14.417], [5.515, 5.344, 6.38], [2.284, 7.912, 8.104], [5.197, 9.433, 10.091], [2.138, 6.531, 7.282], [2.01, 1.713, 7.251], [8.793, 10.299, 8.791], [1.999, 8.526, 11.166], [9.588, 1.484, 11.128], [6.774, 2.751, 10.873], [3.814, 0.082, 8.131], [1.738, 9.137, 7.207], [10.068, 4.424, 9.722], [9.053, 0.622, 12.326], [4.083, 5.013, 12.67], [3.155, 2.286, 12.226], [5.254, 9.217, 13.383], [0.465, 4.179, 5.542], [3.65, 2.209, 5.265], [5.251, 7.531, 13.052], [7.613, 9.839, 21.934], [2.365, 2.828, 21.951], [7.974, 8.006, 17.854], [2.365, 9.833, 21.939], [4.808, 6.325, 22.0], [2.708, 8.106, 17.914], [6.238, 2.828, 20.459], [10.052, 2.832, 21.997], [7.612, 2.835, 21.927], [0.992, 9.833, 20.467], [10.054, 6.335, 21.991], [1.37, 4.702, 16.353], [1.36, 8.099, 16.452], [9.056, 9.822, 18.1], [3.818, 2.788, 18.019], [5.207, 2.882, 16.551], [7.975, 4.498, 17.764], [2.365, 6.335, 21.949], [4.809, 2.823, 21.995], [0.994, 2.834, 20.476], [2.662, 4.599, 17.898], [9.069, 2.748, 17.724], [10.378, 4.583, 20.182], [5.272, 9.833, 16.606], [2.401, 8.081, 19.987], [1.269, 9.844, 18.359], [6.516, 9.749, 18.202], [1.331, 0.942, 16.362], [7.649, 8.082, 19.982], [0.115, 6.386, 16.531], [10.376, 8.084, 20.176], [3.793, 6.357, 18.295], [2.404, 4.585, 19.994], [8.907, 8.083, 21.564], [3.657, 1.076, 21.572], [7.947, 1.056, 17.74], [4.099, 4.685, 16.408], [7.651, 4.591, 19.978], [2.639, 1.061, 17.911], [4.808, 9.825, 21.998], [1.27, 6.328, 18.324], [10.054, 9.833, 21.99], [8.904, 1.083, 21.561], [7.648, 1.084, 19.976], [3.843, 9.936, 13.479], [6.54, 6.258, 18.406], [10.377, 1.086, 20.177], [5.121, 1.076, 20.176], [3.967, 0.992, 16.204], [9.305, 8.085, 16.26], [5.126, 4.579, 20.184], [3.657, 8.075, 21.573], [6.519, 2.898, 18.262], [5.236, 6.32, 16.881], [8.904, 4.583, 21.564], [0.038, 9.755, 16.628], [6.239, 9.829, 20.465], [1.286, 2.856, 18.209], [6.153, 9.545, 14.688], [4.186, 8.05, 16.394], [2.401, 1.088, 19.988], [5.125, 8.077, 20.182], [9.078, 6.258, 17.992], [7.614, 6.334, 21.943], [9.122, 0.707, 15.968], [0.995, 6.334, 20.472], [6.244, 6.329, 20.47], [3.66, 4.576, 21.578], [0.218, 3.021, 16.258], [6.716, 7.671, 16.323], [3.804, 9.867, 18.117], [6.585, 4.624, 16.254], [2.587, 1.165, 14.47], [8.861, 8.269, 13.272], [9.353, 4.65, 16.036], [0.162, 6.724, 14.356], [0.988, 2.657, 14.492], [7.853, 6.215, 14.321], [6.474, 1.17, 16.352], [1.535, 4.787, 11.353], [8.347, 10.223, 14.097]]}, "structure_after_r2SCAN": {"cell_angstrom": [10.5, 10.5, 27.0], "elements": "Si O O Si O O O O O O O O O O Si O O O O Si O Si O Si O O O Si O O Si O Si Si O O O O O Si O O Si Si Si Si Si O O O O O O Si Si O O O Si Si Si Si O O O O O O Si Si O O O O Hf O O Hf Hf O O Hf O O O O O Hf Hf O O Hf Hf O O Hf O O O O O Hf O O O Hf Hf Hf O O Hf O O O Hf O O O O O O O O Hf O Hf Hf Hf Hf O O O O O O O O Hf Hf Hf Hf O O O Y O O O O Ba O Ba Y", "tags": "100111110011010010000000101011011001100100010100000110010011110011111001221221222221111112221121211121212221121212221122112211212111221212221111111111111", "positions_angstrom": [[5.182, 4.812, 9.527], [6.033, 1.217, 6.037], [3.886, 8.082, 8.353], [4.545, 3.152, 12.822], [2.311, 10.062, 11.272], [0.966, 7.82, 12.065], [9.844, 0.657, 9.664], [5.596, 5.962, 10.667], [4.447, 2.524, 7.764], [1.002, 2.716, 5.0], [6.039, 3.062, 12.154], [6.399, 1.133, 10.472], [8.086, 0.843, 7.723], [1.664, 8.011, 9.603], [3.244, 1.565, 8.293], [6.092, 9.52, 7.569], [0.747, 1.846, 11.419], [9.304, 9.105, 7.772], [6.905, 5.936, 5.766], [1.547, 9.244, 5.604], [5.449, 5.414, 8.016], [9.769, 4.477, 8.233], [0.288, 3.91, 7.132], [2.596, 6.413, 5.727], [6.593, 9.529, 12.22], [10.462, 9.365, 5.325], [7.835, 9.559, 9.842], [6.982, 0.121, 6.739], [4.643, 2.489, 14.266], [3.688, 4.423, 9.869], [2.14, 1.703, 5.615], [8.518, 2.577, 11.018], [4.625, 6.296, 11.919], [4.805, 9.402, 8.54], [7.857, 9.764, 5.671], [6.417, 3.68, 9.672], [3.344, 7.24, 11.452], [8.753, 5.523, 7.542], [1.642, 5.239, 5.129], [2.253, 1.219, 11.185], [5.622, 3.816, 5.864], [9.032, 7.354, 5.708], [8.516, 5.862, 5.978], [6.566, 10.042, 10.712], [4.952, 2.414, 6.213], [10.716, 7.741, 13.549], [9.152, 8.893, 6.136], [4.192, 6.049, 5.707], [2.104, 0.169, 5.063], [2.278, 7.878, 5.022], [9.487, 4.816, 5.118], [2.678, 1.764, 9.748], [0.598, 9.118, 14.331], [5.515, 5.344, 6.38], [2.284, 7.912, 8.104], [5.227, 9.392, 10.078], [2.138, 6.531, 7.282], [2.01, 1.713, 7.251], [8.812, 10.291, 8.783], [2.15, 8.374, 11.149], [9.667, 1.359, 11.163], [6.884, 2.639, 10.82], [3.814, 0.082, 8.131], [1.738, 9.137, 7.207], [10.104, 4.429, 9.716], [9.155, 0.434, 12.321], [4.146, 4.804, 12.637], [3.307, 2.099, 12.158], [5.525, 8.844, 13.313], [0.465, 4.179, 5.542], [3.65, 2.209, 5.265], [5.451, 7.201, 12.987], [8.122, 9.308, 21.787], [2.874, 2.296, 21.804], [8.456, 7.48, 17.699], [2.874, 9.301, 21.792], [5.317, 5.794, 21.853], [3.186, 7.59, 17.762], [6.746, 2.297, 20.312], [10.561, 2.3, 21.85], [8.121, 2.304, 21.78], [1.501, 9.302, 20.32], [10.563, 5.804, 21.844], [1.837, 4.174, 16.2], [1.855, 7.57, 16.272], [9.537, 9.312, 17.957], [4.305, 2.293, 17.908], [5.686, 2.389, 16.445], [8.453, 3.996, 17.634], [2.874, 5.804, 21.802], [5.318, 2.291, 21.848], [1.503, 2.303, 20.329], [3.139, 4.097, 17.754], [9.546, 2.25, 17.625], [10.887, 4.051, 20.035], [5.701, 9.384, 16.519], [2.91, 7.549, 19.84], [1.763, 9.313, 18.2], [7.009, 9.227, 18.039], [1.803, 0.449, 16.233], [8.158, 7.551, 19.835], [0.59, 5.865, 16.401], [10.885, 7.553, 20.029], [4.279, 5.849, 18.151], [2.913, 4.054, 19.847], [9.416, 7.552, 21.417], [4.166, 0.544, 21.425], [8.426, 0.551, 17.62], [4.581, 4.182, 16.283], [8.16, 4.059, 19.831], [3.111, 0.573, 17.78], [5.317, 9.294, 21.851], [1.764, 5.817, 18.16], [10.563, 9.302, 21.843], [9.413, 0.552, 21.414], [8.157, 0.552, 19.829], [4.118, 9.563, 13.379], [7.038, 5.734, 18.25], [10.886, 0.555, 20.03], [5.63, 0.545, 20.029], [4.45, 0.543, 16.076], [9.81, 7.565, 16.149], [5.635, 4.048, 20.038], [4.166, 7.544, 21.426], [7.002, 2.364, 18.112], [5.719, 5.814, 16.744], [9.413, 4.051, 21.417], [0.514, 9.248, 16.502], [6.748, 9.297, 20.318], [1.774, 2.34, 18.068], [6.468, 9.082, 14.594], [4.698, 7.565, 16.285], [2.91, 0.556, 19.841], [5.634, 7.545, 20.035], [9.579, 5.736, 17.858], [8.123, 5.803, 21.796], [9.616, 0.259, 15.879], [1.504, 5.802, 20.326], [6.752, 5.798, 20.323], [4.169, 4.045, 21.431], [0.644, 2.498, 16.159], [7.255, 7.07, 16.123], [4.275, 9.379, 17.992], [7.06, 4.086, 16.109], [3.0, 0.762, 14.365], [9.116, 7.877, 13.269], [9.805, 4.145, 15.901], [0.506, 6.239, 14.131], [1.308, 2.14, 14.357], [8.279, 5.635, 14.192], [6.986, 0.666, 16.165], [1.595, 4.709, 11.449], [8.64, 9.854, 14.092]]}, "run_times": ["melt and quench of 2 cells with the learned potential PET-MAD, 64 runs (153 atoms): 1,870 to 5,090 s each on 4 vCPUs (AMD EPYC, Intel Xeon).", "r²SCAN relaxation, 128 runs (153 atoms): 103 to 1,250 s each on 16 vCPUs (AMD EPYC, Intel Xeon).", "HSE06 single point, 4 runs (153 atoms): 381 to 768 s each on 16 vCPUs (AMD EPYC, Intel Xeon)."]}